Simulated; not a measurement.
{"formula": "YPt2ZnGa2", "space_group": "P-3m1", "property": "relaxed structure and formation energy", "method": {"name": "r²SCAN", "program": "our DFT code", "known_error": "On alloys and other crystals with few anions or none in our tests, it missed measured formation enthalpies by 0.05 eV per atom and volumes by 1.5% on average. Its competing phases and elements may have used any of our builds. Put on one zero, their energies agreed within 0.13 meV per atom in nine of ten, but about one magnetic run in fifty ended in another state."}, "notes": ["A learned potential took the relaxation's first steps, and DFT finished it. No distortion of lower symmetry was looked for, except any that an order of spins or orbitals brings, so the crystal may be unstable against one.", "The values with spin–orbit coupling rest on a further run, with no atom moved. All the others leave it out. In our tests on six compounds, our DFT code and VASP differed by 0.01 eV per atom on average in the coupling's effect on the formation energy.", "The hull is built from a list of measured and predicted phases of these elements, in the same method. Most of those were relaxed by a learned potential and then loosely by DFT, which in a few left the potential's cell as it was.", "In our tests the cohesive energies of 22 transition metals missed by 0.4 eV per atom on average, and a compound carries its elements' errors in proportion.", "The states at the Fermi level are averaged over about 0.1 eV.", "The formation energy is relative to hcp Y (ferromagnetic in r²SCAN, unlike the real metal; the moments lower that metal by about 40 meV per Y atom), fcc Pt, hcp Zn and α-Ga.", "Our list of phases has no other structure of this formula, so none was compared."], "values": {"formation_energy_eV_per_atom": -0.869, "energy_above_hull_meV_per_atom": 43, "cohesive_energy_eV_per_atom": 4.64, "band_gap_eV": 0.0, "states_at_fermi_level_per_eV_per_atom": 0.38, "unenhanced_sommerfeld_coefficient_mJ_per_K2_per_mol_of_atoms": 0.91, "density_g_per_cm3": 10.76, "volume_Å3_per_atom": 17.59, "magnetic_order": "none", "formation_energy_with_spin_orbit_eV_per_atom": -0.851, "band_gap_with_spin_orbit_eV": 0.0, "states_at_fermi_level_with_spin_orbit_per_eV_per_atom": 0.4, "dimensions_of_bonding": 3, "is_polar": false, "nearest_neighbours_Å": {"Pt–Ga": 2.49, "Zn–Ga": 2.83, "Y–Pt": 3.14}, "neighbours": {"Y": "6 Pt at 3.14 Å, 6 Ga at 3.15 Å and 2 Zn at 3.26 Å", "Pt": "4 Ga (3 at 2.49 and 1 at 2.69 Å), 3 Zn at 2.84 Å and 3 Y at 3.14 Å", "Zn": "6 Ga at 2.83 Å, 6 Pt at 2.84 Å and 2 Y at 3.26 Å", "Ga": "4 Pt (3 at 2.49 and 1 at 2.69 Å), 3 Zn at 2.83 Å and 3 Y at 3.15 Å"}, "shortest_distances_of_other_pairs_Å": {"Ga–Ga": 3.65, "Pt–Pt": 3.69}, "lowest_mixture_of_other_formulas": [{"formula": "Y4Pt7Ga6", "space_group": "Im-3m", "share_of_atoms": 0.472, "formation_energy_eV_per_atom": -1.127, "structure_is_from": "our own calculations"}, {"formula": "PtZn3", "space_group": "I4/mmm", "share_of_atoms": 0.222, "formation_energy_eV_per_atom": -0.441, "structure_is_from": "the Materials Project"}, {"formula": "YPt2Ga4", "space_group": "Pnma", "share_of_atoms": 0.194, "formation_energy_eV_per_atom": -0.869, "structure_is_from": "Alexandria"}, {"formula": "YPtGa2", "space_group": "Cmcm", "share_of_atoms": 0.111, "formation_energy_eV_per_atom": -1.015, "structure_is_by_analogy": true}], "energy_above_that_mixture_meV_per_atom": 43}, "structure": {"cell": {"a": 4.321, "c": 6.528}, "sites": [["Y", "1a", 0, 0, 0], ["Pt", "2d", "1/3", "2/3", 0.2915], ["Zn", "1b", 0, 0, 0.5], ["Ga", "2d", "1/3", "2/3", 0.7042]], "relaxed_in": "r²SCAN", "before_relaxation": {"source": "a calculated one from the Alexandria database", "space_group": "P-3m1", "cell": {"a": 4.376, "c": 6.491}, "sites": [["Y", "1a", 0, 0, 0], ["Pt", "2d", "1/3", "2/3", 0.2878], ["Zn", "1b", 0, 0, 0.5], ["Ga", "2d", "1/3", "2/3", 0.7083]]}}, "notes_on_the_results": {"notes": ["No lower state came from starting with parallel spins."]}, "run_times": {"relaxation_and_ground_state": ["The learned potential PET-MAD, first guess at the structure, which DFT may not use (6 atoms): 15 s on 4 vCPUs (AMD EPYC).", "Our DFT code, r²SCAN single point, 5 runs (6 atoms): from 7 s (108 k-points, spin-polarised) to 13 s (384 k-points, spin-polarised, light settings) on 4 vCPUs (AMD EPYC), summing to 54 s.", "Our DFT code, r²SCAN relaxation (6 atoms, 450 k-points, 5 steps): 15 s on 4 vCPUs (AMD EPYC).", "Our DFT code, r²SCAN relaxation (6 atoms, 972 k-points, 4 steps): 12 s on 16 vCPUs (AMD EPYC).", "Our DFT code, r²SCAN single point with band energies (6 atoms, 450 k-points, bands at 254 k-points): 23 s on 4 vCPUs (AMD EPYC).", "Our DFT code, r²SCAN single point with density of states (6 atoms, 240 k-points, 1,920-point k-mesh for the density of states): 10 s on 4 vCPUs (AMD EPYC).", "Our DFT code, r²SCAN+SOC single point with density of states (6 atoms, 240 k-points, 1,920-point k-mesh for the density of states): 16 s on 16 vCPUs (AMD EPYC).", "Together these used 15 vCPU-minutes."]}}